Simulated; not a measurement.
{"formula": "Cd3MnBr8", "space_group": "R-3m", "property": "magnetic ground state among collinear orders", "method": {"name": "r²SCAN+U+rVV10 (U = 1.7 eV on Mn)", "program": "dft", "known_error": "On oxides and halides with a U in our tests, it told rightly whether a magnet has a net moment or is an antiferromagnet in 158 of 184, missed measured ordered moments by 0.3 μB on average, and gave an order to 10 of 11 that really have none. Its competing phases and elements may have used any of our builds. Put on one zero, their energies agreed within 0.13 meV per atom in nine of ten, but about one magnetic run in fifty ended in another state."}, "notes": ["The moments are spins alone, and a site's is that within a sphere whose radius is about 0.4 of its atom's shortest bond.", "In our tests on five chlorides and bromides, the gap in r²SCAN with a U was up to 1.5 eV too narrow."], "caution": "Some of these results are doubtful; see the notes after them.", "values": {"magnetic_order": "antiferromagnetic", "kind_of_order_is_decided_in_this_method": true, "net_moment_μB_per_formula_unit": 0.0, "site_moments_μB": {"Mn": [4.58, -4.58]}, "list_of_orders": [{"order": "the ground state's order (spins opposed in 2/3 of the Mn–Mn pairs at 7.77 Å)", "energy_meV_per_magnetic_atom": -1.1}, {"order": "spins opposed in 1/3 of the Mn–Mn pairs at 7.77 Å", "energy_meV_per_magnetic_atom": -0.9}, {"order": "spins opposed in all of the Mn–Mn pairs at 7.77 Å", "energy_meV_per_magnetic_atom": -0.7}, {"order": "parallel spins", "energy_meV_per_magnetic_atom": 0}]}, "structure": {"cell": {"a": 7.906, "c": 18.856}, "sites": [["Cd", "9d", 0.5, 0, 0.5], ["Mn", "3b", 0, 0, 0.5], ["Br", "6c", 0, 0, 0.2498], ["Br", "18h", 0.1627, 0.8373, 0.5821]], "relaxed_in": "r²SCAN+U+rVV10 (U = 1.7 eV on Mn)", "starting_structure": "a calculated one from the Alexandria database"}, "ground_state": {"method": "r²SCAN+U+rVV10", "program": "dft", "energy_above_hull_meV_per_atom": 3}, "notes_on_the_results": {"notes": ["By their coarse meshes of k-points, the list's energies can be several meV off.", "The crystal's relaxation began in space group C2/m with 12 atoms in the primitive cell, and ended within 0.03 Å of the higher symmetry of space group R-3m.", "Spins are opposed in 2/3 of the Mn–Mn pairs at 7.77 Å and in 2/3 at 7.91 Å. The spins form alternating (012) layers, 5.5 Å apart. With its spins parallel, the net moment is 5.00 μB per formula unit, which counts the spin outside the spheres too. The spins lie 7.8 Å or more apart and hardly couple, so they would be paramagnetic at all but the lowest temperatures.", "This is the lowest state found from eight collinear starts. The list's distances and energies, per Mn, are from rougher runs with fewer k-points, on the structure relaxed from parallel spins. With the two compared states relaxed and with the full k-points, this state lies 1.1 meV per Mn below parallel spins."]}}